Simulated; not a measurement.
{"formula": "Ti5Mn4Fe", "space_group": "P4/mmm", "property": "surface energy and work function", "of": {"face": "(1 0 0)", "terminations": ["5 Ti, with Mn4Fe at 1.51 Å beneath it as cut", "Mn4Fe, with 5 Ti at 1.51 Å beneath it as cut"]}, "method": {"name": "r²SCAN on a slab", "program": "dft", "known_error": "In our r²SCAN tests on four faces of Fe and Ni, work functions were 0.25 to 1.0 eV too low, and Fe's mean surface energy matched measurement; other magnets' are untested."}, "notes": ["The slab was started in the crystal's magnetic order, and no other was tried at the face.", "The surface stress is rough: in our test on one face of a metal, it went from 0.8 to 1.9 N/m with the mesh and the thickness.", "The moments are sizes, for each element's outermost atoms, however deep those lie. Each is within a sphere whose radius is about 0.4 of its atom's shortest bond, so a change in that bond at the face changes the value by that alone.", "The slab's two sides differ, so its energy and stress are their means, and any pair of numbers is in the order of the terminations.", "The slab is bare and stoichiometric. A learned potential (PET-OMat) chose its cut and starting positions, from which r²SCAN relaxed it, with its middle held. A reconstruction may have been missed, and no other thickness was tried.", "The remaining notes are on the crystal's structure and ground state.", "r²SCAN puts the magnetic metals Cr, Fe and Co too low in energy beside many of their compounds, so one that has been made can seem unstable, most of all where that element is among its competing phases.", "r²SCAN can give a metal moments that are too large, or that the real one lacks, and can choose the wrong order."], "values": {"mean_surface_energy_J_per_m2": 1.85, "work_function_eV": [3.6, 3.66], "mean_tensile_surface_stress_averaged_over_directions_N_per_m": 2.2, "outer_atoms_move_out_from_slab_middle_A": [{"Ti": -0.16}, {"Mn": 0.28, "Fe": 0.01}], "moment_within_spheres_of_topmost_atoms_μB": [{"Ti": 0.63, "Mn": 0.99, "Fe": 1.38}, {"Ti": 0.99, "Mn": 3.96, "Fe": 2.96}], "their_moment_within_spheres_in_the_crystal_μB": [{"Ti": 0.81, "Mn": 2.05, "Fe": 1.55}, {"Ti": 0.81, "Mn": 2.05, "Fe": 1.55}]}, "structure": {"cell": {"a": 3.012, "c": 15.106}, "sites": [["Ti", "1a", 0, 0, 0], ["Ti", "2g", 0, 0, 0.1995], ["Ti", "2g", 0, 0, 0.4031], ["Mn", "2h", 0.5, 0.5, 0.1005], ["Mn", "2h", 0.5, 0.5, 0.3003], ["Fe", "1d", 0.5, 0.5, 0.5]], "relaxed_in": "r²SCAN", "starting_structure": "a calculated one from the Alexandria database", "slab": {"atoms": 40, "thickness_A": 12.0, "surface_cell": {"a": 3.01, "b": 15.11, "gamma": 90.0}}}, "ground_state": {"method": "r²SCAN", "program": "dft", "energy_above_hull_meV_per_atom": 4, "magnetic_order": "ferrimagnetic"}, "notes_on_the_results": {"notes": ["The cut breaks 35.2 Ti–Mn (2.60 to 2.64 Å), 11.0 Ti–Ti (3.01 Å), 8.8 Mn–Mn (3.01 Å), 8.8 Ti–Fe (2.58 Å) and 2.2 Fe–Fe (3.01 Å) bonds per nm², for the two new faces together."]}, "run_times": {"this_property": ["The learned potential PET-OMat, first guess at the structure, which DFT may not use (10 atoms): 10 s on 4 vCPUs (AMD EPYC).", "The learned potential PET-OMat, screening and relaxations of candidate slabs, 3 runs (at most 96 atoms): from 34 s (1 face) to 2.4 min (15 faces) on 16 vCPUs (AMD EPYC), summing to 3.9 min.", "r²SCAN relaxation in a fixed cell, 4 runs (spin-polarised, cell with vacuum): from 39 s (10 atoms, 144 k-points, 6 steps) to 4.0 min (40 atoms, 36 k-points, 7 steps) on 16 vCPUs, summing to 7.7 min.", "r²SCAN single point, 7 runs (spin-polarised): from 31 s (10 atoms, 324 k-points, cell with vacuum) to 7.0 min (40 atoms, 72 k-points, cell with vacuum) on 16 vCPUs (Intel Xeon), summing to 15 min.", "Together these used 7.0 vCPU-hours.", "These runs were for 4 cuts of its faces together."]}}